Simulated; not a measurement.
{"formula": "MgRuTeO6", "space_group": "P4_2nm", "property": "a calculation that gave no result", "of": {"calculation": "magnetocrystalline anisotropy", "settings": {"functional": "r2SCAN", "self-consistent": false}}, "method": {"name": "magnetocrystalline anisotropy, for the crystal as relaxed in r²SCAN", "program": "dft"}, "notes": ["The remaining notes are on the crystal's structure and ground state.", "The magnetic orders were compared without spin–orbit coupling, which is strong on Ru, and can change which is lowest.", "r²SCAN can choose the wrong magnetic order, or give one to a crystal that really has none."], "caution": "The crystal's structure or ground state is in some doubt; see the notes after the results.", "structure": {"cell": {"a": 4.596, "c": 9.228}, "sites": [["Mg", "2a", 0, 0, 0], ["Ru", "2a", 0, 0, 0.3329], ["Te", "2a", 0, 0, 0.6661], ["O", "4c", 0.189, 0.189, 0.4996], ["O", "4c", 0.1971, 0.1971, 0.8248], ["O", "4c", 0.202, 0.202, 0.1661]], "relaxed_in": "r²SCAN", "starting_structure": "a calculated one from the Alexandria database"}, "ground_state": {"method": "r²SCAN", "program": "dft", "energy_above_hull_meV_per_atom": 0, "magnetic_order": "antiferromagnetic"}, "notes_on_the_results": {"notes": ["The anisotropy is not settled, since the spins' response to spin–orbit coupling could not be solved in second variation. Self-consistent runs, which don't need that response, weren't made.", "The remaining notes are on the crystal's structure and ground state.", "Without a U, the gap in r²SCAN of a compound with moments on an open d shell can be several times too narrow."]}, "run_times": {"this_calculation": ["r²SCAN single point with force-theorem magnetic anisotropy, stopped by an error (36 atoms, 32 k-points, spin-polarised): 79 s on 16 vCPUs (AMD EPYC).", "r²SCAN single point (36 atoms, 32 k-points, spin-polarised): 63 s on 4 vCPUs (AMD EPYC).", "pymatgen, Ewald sums of magnetic dipoles: 2 s on 4 vCPUs (AMD EPYC).", "Together these used 25 vCPU-minutes."]}}